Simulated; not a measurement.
{"formula": "YPdPtIn", "space_group": "P-6m2", "property": "electric field gradients and quadrupole couplings", "method": {"name": "r²SCAN", "program": "our DFT code", "known_error": "These runs use's own PAW data, which differ from the ground state's."}, "notes": ["The gradients are for atoms at rest. Vzz is the tensor's principal value of largest size. A coupling is the size of eQVzz/h, for the isotope's tabulated quadrupole moment Q (Stone, IAEA, INDC(NDS)-0833, 2021). A site's number counts its element's sites in the structure's order.", "Spin–orbit coupling is left out, which can move the gradients at and beside Pt and In. In our tests it moved some heavy elements' by next to nothing, and Bi's in Bi₂Se₃ by over half.", "We haven't compared a gradient at Pt with measurement, so the known error doesn't cover it."], "caution": "Some of these results are doubtful; see the notes after them.", "values": {"sites": {"Y1": {"Vzz_1e21_V_per_m2": -2.73, "asymmetry": 0.0}, "Y2": {"Vzz_1e21_V_per_m2": -6.26, "asymmetry": 0.0}, "Pd": {"Vzz_1e21_V_per_m2": -4.04, "asymmetry": 0.0, "isotope": "105Pd", "quadrupole_coupling_size_MHz": 64.5, "highest_NQR_line_MHz": 19.3}, "Pt": {"Vzz_1e21_V_per_m2": -7.56, "asymmetry": 0.0, "Vzz_axis": "along c (along its bonds to Pt and Y)"}, "In": {"Vzz_1e21_V_per_m2": 17.0, "asymmetry": 0.0, "isotope": "115In", "quadrupole_coupling_size_MHz": 318, "highest_NQR_line_MHz": 53.0}}}, "structure": {"cell": {"a": 4.558, "c": 8.974}, "sites": [["Y", "1a", 0, 0, 0], ["Y", "1d", "1/3", "2/3", 0.5], ["Pd", "2g", 0, 0, 0.3392], ["Pt", "2h", "1/3", "2/3", 0.1632], ["In", "2i", "2/3", "1/3", 0.2497]], "relaxed_in": "r²SCAN", "starting_structure": "a calculated one from the Open Quantum Materials Database"}, "ground_state": {"method": "r²SCAN", "program": "our DFT code", "energy_above_hull_meV_per_atom": 8, "magnetic_order": "none"}, "repeats": [{"of": "a calculation of field gradients", "report": ["Electric field gradients at Pt, by VASP in r²SCAN, for the crystal at rest. Vzz is the tensor's principal value of largest size, in 10²¹ V/m², and η its asymmetry. Every atom is held where it was in our DFT code's calculation of the field gradients.", "Pt: Vzz = −5.69 along c (along its bonds to Pt and Y) and η = 0.", "Vzz at other sites: Y1 −2.60, Y2 −5.91, Pd −3.56, In +14.8.", "Spin–orbit coupling is left out, which can move the gradients at and beside Pt and In.", "The number of sites follows from the structure, which the repeat holds, so it isn't checked.", "In our repeats of about 150 crystals, VASP's gradients of over 10²¹ V/m² at Os to Hg differed in size from those of our DFT code by a median 19%, and were the larger four times in five."]}], "notes_on_the_results": {"notes": ["By Löwdin's projections in our DFT code, Pt's d orbitals hold 9.09 electrons, and dxy + dx²−y² − (dxz + dyz)/2 − dz² is −0.06, with z along the axis of Vzz. These counts move charge from anions to cations, so they compare only between sites with like neighbours, and to about 0.03 electron. A positive imbalance makes Vzz more positive, but uneven p orbitals, which aren't counted, often outweigh it.", "The gradient at Pd and Pt is what is left of large parts that cancel. In our repeats of gradients over 0.3 × 10²¹ V/m² that passed our other checks, our DFT code's and VASP's sizes differed by over a quarter at 3 of 36 sites of Pd.", "At Y1, Y2, Pd and In, a coarser mesh of k-points may change the gradient by up to a quarter, or by 0.04 × 10²¹ V/m² where it is small.", "The remaining notes are on the crystal's structure and ground state.", "The crystal lies 8 meV per atom above another structure of this formula, one from OQMD in space group P6_3mc."]}, "run_times": {"this_property": ["Our DFT code, r²SCAN single point with electric field gradients (8 atoms, 2,916 k-points): 2.3 min on 4 vCPUs (Intel Xeon).", "Our DFT code, r²SCAN single point with electric field gradients on a coarser k-mesh as a check (8 atoms, 1,372 k-points): 49 s on 4 vCPUs (Intel Xeon).", "Our DFT code, r²SCAN single point (8 atoms, 726 k-points): 47 s on 4 vCPUs (Intel Xeon).", "Together these used 16 vCPU-minutes."]}}